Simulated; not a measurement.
{"formula": "NaOsO3", "space_group": "Pnma", "property": "the elastic constants, and the bulk, shear and Young's moduli", "method": {"name": "small strains, starting from the crystal as relaxed in BLYP", "program": "our DFT code", "run_in": "BLYP", "as_run": ["Our DFT code strained the relaxed crystal, in BLYP."], "in_general": "The cell is strained slightly along each independent direction, its atoms are relaxed, and the elastic constants are read from the stresses, in the ground state's own method and magnetic order. The moduli are Hill's means for a dense polycrystal at 0 K. They say how a perfect crystal gives at first, and nothing of when it yields or breaks. Our DFT code, VASP or ABINIT gives the forces and stresses, and our own scripts fit the constants to them. Outside our DFT code they also relax the atoms, and they correct VASP's stress for its cutoff.", "caveats": ["The ground state's runs didn't search the filling of the open d or f shell, so a state of lower energy, perhaps with a gap, may have been missed."]}, "notes": ["Our DFT code strained the relaxed crystal, in BLYP."], "values": {"bulk_modulus_in_GPa": 145, "shear_modulus_in_GPa": 86, "Young's_modulus_in_GPa": 215}, "structure": {"cell": {"a": 5.474, "b": 7.698, "c": 5.417}, "sites": [["Na", "4c", 0.0327, 0.25, 0.4917], ["Os", "4a", 0, 0, 0], ["O", "4c", 0.489, 0.25, 0.582], ["O", "8d", 0.2111, 0.5413, 0.7098]], "relaxed_in": "BLYP", "starting_structure": "a calculated one from the Materials Project"}, "notes_on_the_results": {"notes": ["Elastic constants in GPa (atoms relaxed under strains of about 1%, x along a and y in the plane of a and b): C₁₁ = 253, C₁₂ = 69.5, C₁₃ = 123, C₂₂ = 318, C₂₃ = 51.9, C₃₃ = 245, C₄₄ = 65.9, C₅₅ = 127, C₆₆ = 68.6.", "A polycrystal, by Hill's mean: bulk modulus 145 GPa, shear modulus 85.9 GPa, Young's modulus 215 GPa, Poisson's ratio 0.25."]}, "run_times": {"this_calculation": ["Our DFT code, BLYP relaxation in a fixed cell for the elastic constants, 7 runs (20 atoms, 1,296 k-points, spin-polarised): from 89 s (2 steps) to 19 min (5 steps) on 16 vCPUs, summing to 59 min.", "Our DFT code, BLYP single point for the elastic constants (20 atoms, 1,296 k-points, spin-polarised): 69 s on 16 vCPUs (AMD EPYC).", "Together these used 16 vCPU-hours."]}}